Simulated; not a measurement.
{"formula": "MgAu4Zn2Al", "space_group": "R-3m", "property": "electric field gradients and quadrupole couplings", "method": {"name": "r²SCAN", "program": "dft", "known_error": "In our tests on 74 crystals, 83 quadrupole couplings of various elements lay typically 10% from the measured ones, and within 25% four times in five, though small ones can be far off."}, "notes": ["Spin–orbit coupling is left out, which can move the gradients at and beside Au. In our tests it moved some heavy elements' by next to nothing, and Bi's in Bi₂Se₃ by over half."], "caution": "Some of these results are doubtful; see the notes after them.", "values": {"sites": null}, "structure": {"cell": {"a": 4.5, "c": 22.091}, "sites": [["Mg", "3a", 0, 0, 0], ["Au", "6c", 0, 0, 0.1293], ["Au", "6c", 0, 0, 0.3804], ["Zn", "6c", 0, 0, 0.2549], ["Al", "3b", 0, 0, 0.5]], "relaxed_in": "r²SCAN", "starting_structure": "a calculated one from the Alexandria database"}, "ground_state": {"method": "r²SCAN", "program": "dft", "energy_above_hull_meV_per_atom": 27, "magnetic_order": "none"}, "notes_on_the_results": {"notes": ["The gradients are for atoms at rest. Vzz is the tensor's principal value of largest size, in 10²¹ V/m², and η its asymmetry. C_Q is the size of eQVzz/h, for ¹⁹⁷Au, which has spin 3/2 and Q = +547 mb (Stone, IAEA, INDC(NDS)-0833, 2021). A site's number counts its element's sites in the structure's order. None is given as a value, since a gradient at Au didn't settle.", "At Au1, Vzz = +1.16 along c (along its bonds to Mg and Zn) and η = 0, so ¹⁹⁷Au has C_Q = 15.3 MHz and its NQR line at 7.65 MHz.", "The gradient at Au2 didn't settle, since its Vzz of about +0.53 changes by 0.32 on a coarser mesh of k-points.", "By Löwdin's projections, Au1's d orbitals hold 9.72 electrons, and dxy + dx²−y² − (dxz + dyz)/2 − dz² is −0.04, with z along the axis of Vzz. These counts move charge from anions to cations, so they compare only between sites with like neighbours, and to about 0.03 electron. A positive imbalance makes Vzz more positive, but uneven p orbitals, which aren't counted, often outweigh it.", "Vzz at other sites: Mg +0.06, Zn +0.60, Al −0.42.", "At another element's site that isn't called unsure, a coarser mesh of k-points may change the gradient by up to a quarter, or by 0.04 × 10²¹ V/m² where it is small."]}, "run_times": {"this_property": ["r²SCAN single point with electric field gradients (8 atoms, 2,916 k-points, 800 eV cutoff): 29 s on 16 vCPUs (AMD EPYC).", "r²SCAN single point with electric field gradients (8 atoms, 1,372 k-points, 800 eV cutoff): 60 s on 4 vCPUs (AMD EPYC).", "r²SCAN single point (8 atoms, 864 k-points): 23 s on 4 vCPUs (AMD EPYC).", "Together these used 13 vCPU-minutes."]}}